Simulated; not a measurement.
{"formula": "Ca5(BO3)3F", "space_group": "Cm", "property": "the band gap in LAK, TASK, mTASK or HLE17, semilocal stand-ins for a hybrid", "method": {"name": "a meta-GGA made for gaps, starting from the crystal as relaxed in r²SCAN", "program": "VASP 6.6.1", "settings": {"functional": "TASK"}, "run_in": "TASK", "in_general": "Each meta-GGA is self-consistent on the ground state's structure and magnetic order, without spin–orbit coupling. In our tests against measured gaps, mean errors for s–p semiconductors and wide-gap insulators were: TASK +0.1 and −0.5 eV, mTASK +0.4 and +0.5, LAK −0.2 and −2.4, HLE17 −0.3 and −1.7, and r²SCAN −0.6 and −2.5. All were low for oxides with empty d shells, and TASK averaged −0.7 in oxides and fluorides. VASP gives the levels, and our own scripts find the band edges. Any check in GPAW calls Libxc through a wrapper of our own for LAK and HLE17, and makes some of its PAW files afresh."}, "structure": {"cell": {"a": 8.122, "b": 16.041, "c": 3.534, "beta": 100.77}, "sites": [["Ca", "2a", 0, 0, 0], ["Ca", "4b", 0.112, 0.3824, 0.2933], ["Ca", "4b", 0.235, 0.1783, 0.6357], ["B", "2a", 0.3542, 0, 0.6758], ["B", "4b", 0.4194, 0.304, 0.0495], ["O", "2a", 0.1822, 0, 0.5869], ["O", "4b", 0.0569, 0.1453, 0.06], ["O", "4b", 0.2639, 0.3272, 0.8476], ["O", "4b", 0.4321, 0.2282, 0.2368], ["O", "4b", 0.4413, 0.0742, 0.7212], ["F", "2a", 0.7952, 0, 0.3928]], "relaxed_in": "r²SCAN", "starting_structure": "a measured one from the Crystallography Open Database"}, "values": {"band_gap_in_TASK_in_eV": 6.79, "excess_of_the_least_direct_gap_over_the_band_gap_in_TASK_in_eV": 0}, "notes_on_the_results": {"notes": ["Band gap in TASK, by VASP, on the structure that r²SCAN gave: 6.79 eV, direct, at Γ.", "Band gap in r²SCAN itself, by our DFT code in the ground state: 4.91 eV, direct, at Γ."]}, "run_times": {"this_calculation": ["VASP, TASK ground state and band-edge search (18 atoms, 48 k-points): 7.5 min on 16 vCPUs (AMD EPYC)."]}}